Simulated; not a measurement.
{"formula": "Sc3IrGe2", "space_group": "Pnma", "property": "Mössbauer parameters", "of": {"nucleus": "193Ir"}, "method": {"name": "r²SCAN", "program": "dft", "known_error": "These runs use's own PAW data, which differ from the ground state's."}, "notes": ["Spin–orbit coupling is left out, which can move the gradients at and beside Ir. In our tests it moved some heavy elements' by next to nothing, and Bi's in Bi₂Se₃ by over half."], "values": {"sites": {"Ir": {"isomer_shift_mm_per_s": 1.27, "quadrupole_splitting_mm_per_s": 7.13, "Vzz_1e21_V_per_m2": 46.1, "asymmetry": 0.12, "Vzz_axis": "at 81° to its shortest bond (to Ge)"}}}, "structure": {"cell": {"a": 11.034, "b": 4.131, "c": 10.202}, "sites": [["Sc", "4c", 0.0524, 0.25, 0.1302], ["Sc", "4c", 0.2338, 0.25, 0.7999], ["Sc", "4c", 0.368, 0.25, 0.0604], ["Ir", "4c", 0.1248, 0.25, 0.3783], ["Ge", "4c", 0.003, 0.25, 0.6839], ["Ge", "4c", 0.3195, 0.25, 0.5089]], "relaxed_in": "r²SCAN", "starting_structure": "a calculated one from the Alexandria database"}, "ground_state": {"method": "r²SCAN", "program": "dft", "energy_above_hull_meV_per_atom": 67, "magnetic_order": "none"}, "notes_on_the_results": {"notes": ["The parameters are for atoms at rest. Velocities are for the γ ray of 73 keV. The splitting has the sign of eQVzz, for the ground level's tabulated quadrupole moment Q of +751 mb (Stone, IAEA, INDC(NDS)-0833, 2021).", "By Löwdin's projections in the DFT code, Ir's d orbitals hold 8.10 electrons, and dxy + dx²−y² − (dxz + dyz)/2 − dz² is −0.04, with z along the axis of Vzz. These counts move charge from anions to cations, so they compare only between sites with like neighbours, and to about 0.03 electron. A positive imbalance makes Vzz more positive, but uneven p orbitals, which aren't counted, often outweigh it.", "The isomer shift is against Ir metal, from the density at the nucleus by a straight line that is fitted to the measured shifts of 7 sites. So few sites make the known error itself unsure, and five of them are complex ions, which we calculated in salts of our own choice."]}, "run_times": {"this_property": ["r²SCAN single point with electric field gradients (24 atoms, 384 k-points): 2.2 min on 4 vCPUs (Intel Xeon).", "r²SCAN single point with electric field gradients on a coarser k-mesh as a check (24 atoms, 216 k-points): 78 s on 4 vCPUs (Intel Xeon).", "r²SCAN single point (24 atoms, 216 k-points): 56 s on 16 vCPUs (Intel Xeon).", "Together these used 29 vCPU-minutes."]}}